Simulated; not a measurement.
{"formula": "Mn6CoNi", "space_group": "P4/mmm", "property": "magnetic moments under pressure", "method": {"name": "r²SCAN, from cells of slightly less and more volume with the shape and atoms relaxed, at 0 K", "program": "dft", "known_error": "In our tests of r²SCAN on three strongly magnetic metals, the net moment's fall with pressure was within 12% of the measured one in two of them, but three times too small in YFe₂, and in 29 crystals whose d ln m/d ln V was 1 or more, another meta-GGA found no magnetic order in half, and typically differed by a factor of two in the rest."}, "notes": ["r²SCAN can give V, Cr or Mn moments that are too large, or that the real metal lacks, and may then make it far too soft. In one test, on ten metals in which a third or more of the atoms were of those elements and had at least 1 μB, three bulk moduli were 24 to 43% below the measured ones, and the rest within 18%.", "The remaining notes are on the crystal's structure and ground state.", "r²SCAN puts the magnetic metals Cr, Fe and Co too low in energy beside many of their compounds, so one that has been made can seem unstable, most of all where that element is among its competing phases.", "A non-collinear magnetic order, of which none was calculated, may be lower.", "r²SCAN can give a metal moments that are too large, or that the real one lacks, and can choose the wrong order.", "r²SCAN's large moments on Mn made several metals' volumes over 5% too large in our tests."], "caution": "The crystal's structure or ground state is in some doubt; see the notes after the results.", "structure": {"cell": {"a": 5.194, "c": 3.772}, "sites": [["Mn", "2e", 0, 0.5, 0.5], ["Mn", "4j", 0.25, 0.25, 0], ["Co", "1b", 0, 0, 0.5], ["Ni", "1d", 0.5, 0.5, 0.5]], "relaxed_in": "r²SCAN", "starting_structure": "a calculated one from the Alexandria database"}, "values": {"log_moment_slope_with_log_volume": 0.74, "hydrostatic_bulk_modulus_GPa": 115}, "ground_state": {"method": "r²SCAN", "program": "dft", "energy_above_hull_meV_per_atom": 66, "magnetic_order": "ferrimagnetic"}, "notes_on_the_results": {"notes": ["With 2% less and more volume (steps of 0.02 in ln V), and the shape and atoms relaxed, in the same magnetic order, the pressure changes by +2.42 and −2.20 GPa, which is a bulk modulus of 115 GPa. Each 1% of volume changes a by 0.34% and c by 0.31%.", "The integral of the spin density's size, which is 2.93 μB per atom, changes by −1.49% when squeezed and by +1.46% when stretched, so d ln m/d ln V is 0.74. The net moment changes by −0.041 and +0.044 μB per formula unit.", "The remaining notes are on the crystal's structure and ground state.", "In its magnetic order, a distortion strains the crystal by up to 2.5% and shifts atoms by up to 0.06 Å, which is averaged out in the structure that is given."]}, "run_times": {"this_property": ["r²SCAN relaxation in a fixed cell, 6 runs (8 atoms, 900 k-points, spin-polarised): from 17 s (2 steps) to 24 s (3 steps) on 16 vCPUs (AMD EPYC), summing to 2.0 min."]}}